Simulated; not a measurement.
{"formula": "SrAgSn2", "space_group": "Cmcm", "property": "relaxed structure and formation energy", "method": {"name": "r²SCAN", "program": "dft", "known_error": "On alloys and other crystals with few anions or none in our tests, it missed measured formation enthalpies by 0.05 eV per atom and volumes by 1.5% on average. Its competing phases and elements may have used any of our builds. Put on one zero, their energies agreed within 0.13 meV per atom in nine of ten, but about one magnetic run in fifty ended in another state."}, "notes": ["A learned potential took the relaxation's first steps, and DFT finished it. No distortion of lower symmetry was looked for, except any that an order of spins or orbitals brings, so the crystal may be unstable against one.", "The values with spin–orbit coupling rest on a further run, with no atom moved. All the others leave it out.", "The hull is built from a list of measured and predicted phases of these elements, in the same method. Most of those were relaxed by a learned potential and then loosely by DFT, which in a few left the potential's cell as it was.", "In our tests the cohesive energies of 22 transition metals missed by 0.4 eV per atom on average, and a compound carries its elements' errors in proportion.", "The states at the Fermi level are averaged over about 0.1 eV.", "The formation energy is relative to fcc Sr (ferromagnetic in r²SCAN, unlike the real metal; the moments lower that metal by about 8 meV per Sr atom), fcc Ag and grey Sn.", "r²SCAN puts grey tin, the reference for Sn, about 0.1 eV per atom too far below white tin, the metal (against the real difference in Mehl et al., arXiv:2010.07168). So a metal's formation energy can be about 0.1 eV too high for each Sn atom, as our fit to measured intermetallics also finds, with a wide scatter. That changes its energy above the hull only where elemental Sn is a competing phase."], "caution": "Some of these results are doubtful; see the notes after them.", "values": {"formation_energy_eV_per_atom": -0.4, "energy_above_hull_meV_per_atom": 65, "cohesive_energy_eV_per_atom": 3.2, "band_gap_eV": 0.0, "states_at_fermi_level_per_eV_per_atom": 0.39, "unenhanced_sommerfeld_coefficient_mJ_per_K2_per_mol_of_atoms": 0.92, "density_g_per_cm3": 6.69, "volume_Å3_per_atom": 26.85, "magnetic_order": "none", "formation_energy_with_spin_orbit_eV_per_atom": -0.4, "band_gap_with_spin_orbit_eV": 0.0, "states_at_fermi_level_with_spin_orbit_per_eV_per_atom": 0.39, "dimensions_of_bonding": 3, "is_polar": false, "nearest_neighbours_Å": {"Ag–Sn": 2.94, "Sr–Sn": 3.33}, "neighbours": {"Sr": "10 Sn (4 at 3.33, 2 at 3.75 and 4 at 3.79 Å) and 3 Ag (1 at 3.34 and 2 at 3.56 Å)", "Ag": "6 Sn (4 at 2.94 and 2 at 3.12 Å) and 3 Sr (1 at 3.34 and 2 at 3.56 Å)", "Sn": "3 Ag (2 at 2.94 and 1 at 3.12 Å), 2 Sn at 2.98 and 3.10 Å and 5 Sr (2 at 3.33, 1 at 3.75 and 2 at 3.79 Å)"}, "lowest_mixture_of_other_formulas": [{"formula": "SrAg2Sn2", "space_group": "I4/mmm", "share_of_atoms": 0.625, "formation_energy_eV_per_atom": -0.381, "structure_is_from": "the Materials Project"}, {"formula": "SrSn2", "space_group": "P6_3mc", "share_of_atoms": 0.375, "formation_energy_eV_per_atom": -0.604, "structure_is_by_analogy": true}], "energy_above_that_mixture_meV_per_atom": 65}, "structure": {"cell": {"a": 4.8, "b": 11.925, "c": 7.506}, "sites": [["Sr", "4c", 0, 0.0858, 0.25], ["Ag", "4c", 0, 0.8058, 0.25], ["Sn", "8f", 0, 0.3742, 0.0516]], "relaxed_in": "r²SCAN", "before_relaxation": {"source": "a calculated one from the Alexandria database", "space_group": "Cmcm", "cell": {"a": 4.829, "b": 11.912, "c": 7.59}, "sites": [["Sr", "4c", 0, 0.0842, 0.25], ["Ag", "4c", 0, 0.8029, 0.25], ["Sn", "8f", 0, 0.3728, 0.0503]]}}, "notes_on_the_results": {"notes": ["In a separate calculation of its elastic constants at 0 K, a strain lowered the structure's energy, so it came out mechanically unstable. These values are for it undistorted.", "Another structure of this formula, one built by analogy with a form of SrCuSn₂, in space group Cmcm too but with its atoms arranged differently, lies 60 meV per atom below the crystal. That structure has a formation energy of −0.459 eV per atom and 28.0 Å³ per atom, and is listed with 8 atoms in its primitive cell. On its own mesh of k-points, that structure's gap is zero in r²SCAN.", "No moments survive from a start with parallel spins."]}, "run_times": {"relaxation_and_ground_state": ["The learned potential PET-MAD, first guess at the structure, which DFT may not use (8 atoms): 15 s on 4 vCPUs (AMD EPYC).", "r²SCAN single point, 4 runs (8 atoms): from 8 s (162 k-points, light settings) to 25 s (480 k-points) on 4 vCPUs, summing to 58 s.", "r²SCAN relaxation, 2 runs (8 atoms): 9 s (192 k-points, 5 steps) and 15 s (480 k-points, 6 steps) on 16 vCPUs (AMD EPYC).", "r²SCAN single point with band energies (8 atoms, 240 k-points, bands at 172 k-points): 10 s on 16 vCPUs (AMD EPYC).", "r²SCAN single point with density of states (8 atoms, 96 k-points, 768-point k-mesh for the density of states): 13 s on 16 vCPUs (AMD EPYC).", "r²SCAN+SOC single point with density of states (8 atoms, 96 k-points, 768-point k-mesh for the density of states): 20 s on 16 vCPUs (AMD EPYC).", "Together these used 23 vCPU-minutes."]}}